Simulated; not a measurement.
{"title": "On MgF₂(110), one Mg atom takes 2 H in exchange for the surface's halide", "sort": "ligand exchange", "process": "A model of a step in thermal atomic layer etching. Materials and reagents are varied systematically, so this pair needn't be a known or workable etch.", "surface": "MgF₂(110). The reacting atom is one of the top Mg atoms, chosen for its low coordination. It starts with 5 F as neighbours, of which no F is terminal.", "notation": "Each energy is that of its equation's right side less the left, so it's negative where energy is released. What isn't in square brackets is a gas.", "series": [{"series": "On fluorides and fluorinated surfaces, a metal atom takes 2 H in exchange for the surface's halide", "what_changes": "the surface", "here": "MgF₂(110)"}, {"series": "On the (110) face of a rutile difluoride, a metal atom takes 2 H in exchange for the surface's halide", "what_changes": "the compound", "here": "MgF₂"}, {"series": "On MgF₂(110), one Mg atom takes 2 of an anionic ligand in exchange for the surface's halide", "what_changes": "the ligand", "here": "H"}, {"series": "On MgF₂(110), one Mg atom takes one H after another", "what_changes": "their number", "here": 2}, {"series": "On fluorides and fluorinated surfaces, a metal atom takes as many H as its valence", "what_changes": "the surface", "here": "MgF₂(110)"}], "method": {"slab": "The slab was cut from the crystal, at r²SCAN+rVV10's lattice, as a stoichiometric and nonpolar one whose ending the learned potential PET-MAD chose. Both its sides were relaxed in r²SCAN+rVV10 before its lowest atoms were held. For this record DFT relaxed all but the 40 held atoms of the slab's 144 (Mg₄₈F₉₆), in a periodic cell of 13.02 by 13.78 Å at 62° (1.58 nm²) that is 30 Å high.", "dft": "Plane-wave PAW DFT in our DFT code, with a cutoff of 570 eV (around which the plane waves fade out), the Γ point alone, Gaussian smearing of 0.02 eV and a dipole correction. Each gas is one molecule in a box, at the same cutoff. Structures were converged on r²SCAN+rVV10's own forces, to 0.03 eV/Å unless a doubt says otherwise, by our optimiser, in which a learned potential only chooses the next point. Each energy is then a single point with a search for lower electronic states, magnetic ones included. The values in HSE06-D3(BJ), rev-vdW-DF2, RPBE and ωB97M-V are such single points on r²SCAN+rVV10's structures, and not those methods' own minima or saddles. RPBE has no dispersion term, so can put a state that dispersion binds, as it does a large adsorbed molecule, far too high.", "search": "Each changed surface was searched with the potential PET-MAD-S 1.6, learned from r²SCAN without spin, with D3(BJ) added, in 240 to 528 relaxations from random starts, short hot dynamics, ligands placed anew and hops of anions. Only forms in which every ligand is whole and bonded to the reacting atom, and no other metal atom has moved by over 1.6 Å, were counted. Those counts include a deeper search, from new starts and with more moves of anions, for the surface with 2 H on its Mg atom and 2 F fewer and the surface without its Mg atom and 2 F. The vacancy was also searched without the limit on moves. Molecules' shapes and spins were searched with the learned potential OrbMol-v2. DFT relaxed the lowest one or few of each, and its own lowest is given. A lower form may exist.", "crystal": "The bulk crystal is MgF₂ in the space group P4_2/mnm, relaxed in r²SCAN+rVV10, with a 5×5×7 mesh of k-points."}, "known_errors": ["This sort missed our check against the temperatures at which chlorosilanes and TiCl₄ begin to etch fluoride powders, which tests only an order. Over 17 cases, the energy of an atom's whole removal from one flat face in r²SCAN+rVV10 put 28 of 38 like pairs (74%) in the measured order, where the mark was 75% and chance gives 50%. Those cases rest on seven slabs, and no other ligand or sort of surface was tested.", "A search with twice the effort and another seed led DFT to a form of one of the changed surfaces over 0.1 eV lower in 11 of 46 repeated cases (by up to 1.33 eV). Those repeats were made without any deeper search. On halides, slabs with 1.5 to 2.1 times the atoms changed 12 cases' energies by 0.076 eV on average (2.1% of their mean size), and by at most 0.22. VASP, on the same structures and where it found the same total moments, changed 26 cases' energies by 0.035 eV on average (1.3% of their mean size), and by at most 0.18. A finer k-mesh changed 24 cases' energies by 0.007 eV on average (0.2% of their mean size), and by at most 0.08.", "With two or more ligands on the atom, one search alone can miss a far lower form. ", "Molecules and crystals passed our check of the changes between like cases, against measured or tabulated enthalpies, which include the vibrations that these energies lack. r²SCAN+rVV10's mean errors, with their shares of the enthalpies' mean size, were 0.17 eV (5%) for 19 sublimations of halides, 0.10 eV (9%) for 13 gaseous dimers and adducts, 0.31 eV (33%) for 9 gas reactions that each exchange two to four F for Cl (half of it from InF₃ alone) and 0.33 eV (35%) for 4 reactions that form gaseous acetylacetonates. In the first two groups its values mostly lie above the enthalpies. On r²SCAN+rVV10's structures the four shares were 4, 8, 50 and 52% in HSE06-D3(BJ); 11, 10, 39 and 46% in rev-vdW-DF2; 43, 42, 41 and 53% in RPBE; 4, 5, 35 and 24% in ωB97M-V.", "Energies are electronic ones, extrapolated to no smearing, with no zero-point, thermal or entropy terms and no spin–orbit coupling. They hold for this slab and coverage, and the slab's size wasn't varied for this case.", "These are differences between minima. No barrier was calculated, nor any decomposition of the ligands, and each gas is the one written molecule, though some would condense or form larger ones."], "values": [{"quantity": "energy to take up the last ligand from its acid", "definition": "[the surface with 1 H on its Mg atom and 1 F fewer] + H₂ → [the surface with 2 H on its Mg atom and 2 F fewer] + HF", "eV": {"r²SCAN+rVV10": 2.63, "HSE06-D3(BJ)": 2.38, "rev-vdW-DF2": 2.48, "RPBE": 2.23, "ωB97M-V": 2.51}, "agreement": "The 4 methods with dispersion agree on the sign, and span 0.25 eV, or 10% of r²SCAN+rVV10's value. RPBE, without dispersion, has the same sign as r²SCAN+rVV10."}, {"quantity": "energy for the atom to leave with its ligands", "definition": "[the surface with 2 H on its Mg atom and 2 F fewer] → [the surface without its Mg atom and 2 F] + MgH₂", "eV": {"r²SCAN+rVV10": 4.47, "HSE06-D3(BJ)": 4.39, "rev-vdW-DF2": 3.89, "RPBE": 3.21, "ωB97M-V": 4.24}, "agreement": "The 4 methods with dispersion agree on the sign, and span 0.58 eV, or 13% of r²SCAN+rVV10's value. RPBE, without dispersion, has the same sign as r²SCAN+rVV10."}, {"quantity": "energy for the atom to leave as its plain halide", "definition": "[the starting surface] → [the surface without its Mg atom and 2 F] + MgF₂", "eV": {"r²SCAN+rVV10": 6.21, "HSE06-D3(BJ)": 5.95, "rev-vdW-DF2": 5.42, "RPBE": 4.37, "ωB97M-V": 5.95}, "agreement": "The 4 methods with dispersion agree on the sign, and span 0.79 eV, or 13% of r²SCAN+rVV10's value. RPBE, without dispersion, has the same sign as r²SCAN+rVV10."}, {"quantity": "energy of the whole removal from this site", "definition": "[the starting surface] + 2 H₂ → [the surface without its Mg atom and 2 F] + MgH₂ + 2 HF", "eV": {"r²SCAN+rVV10": 9.69, "HSE06-D3(BJ)": 9.11, "rev-vdW-DF2": 8.79, "RPBE": 7.62, "ωB97M-V": 9.22}, "agreement": "The 4 methods with dispersion agree on the sign, and span 0.90 eV, or 9% of r²SCAN+rVV10's value. RPBE, without dispersion, has the same sign as r²SCAN+rVV10."}, {"quantity": "energy of the vacancy's healing", "definition": "[the surface without its Mg atom and 2 F] → [the surface without its Mg atom and 2 F, with its other metal atoms free to change sites]", "eV": {"HSE06-D3(BJ)": -0.99, "rev-vdW-DF2": -1.0, "RPBE": -0.99, "ωB97M-V": -1.03}}, {"quantity": "energy of the whole removal from the bulk crystal", "definition": "[one Mg atom's share of the bulk crystal] + 2 H₂ → MgH₂ + 2 HF", "eV": {"r²SCAN+rVV10": 7.86, "HSE06-D3(BJ)": 7.39, "rev-vdW-DF2": 7.18, "RPBE": 6.28, "ωB97M-V": 7.44}, "agreement": "The 4 methods with dispersion agree on the sign, and span 0.68 eV, or 9% of r²SCAN+rVV10's value. RPBE, without dispersion, has the same sign as r²SCAN+rVV10."}, {"quantity": "energy to take up the last ligand from another reagent", "definition": "[the surface with 1 H on its Mg atom and 1 F fewer] + SiH₄ → [the surface with 2 H on its Mg atom and 2 F fewer] + SiH₃F", "eV": {"r²SCAN+rVV10": 1.47, "HSE06-D3(BJ)": 1.38, "rev-vdW-DF2": 1.38, "RPBE": 1.25, "ωB97M-V": 1.41}, "agreement": "The 4 methods with dispersion agree on the sign, and span 0.09 eV, or 6% of r²SCAN+rVV10's value. RPBE, without dispersion, has the same sign as r²SCAN+rVV10."}, {"quantity": "energy of the whole removal from this site by that reagent", "definition": "[the starting surface] + 2 SiH₄ → [the surface without its Mg atom and 2 F] + MgH₂ + 2 SiH₃F", "eV": {"r²SCAN+rVV10": 7.38, "HSE06-D3(BJ)": 7.11, "rev-vdW-DF2": 6.59, "RPBE": 5.67, "ωB97M-V": 7.01}, "agreement": "The 4 methods with dispersion agree on the sign, and span 0.79 eV, or 11% of r²SCAN+rVV10's value. RPBE, without dispersion, has the same sign as r²SCAN+rVV10."}], "notes": ["In the search for the surface with 1 H on its Mg atom and 1 F fewer, the learned potential met a form 0.26 eV below its own lowest, in which a ligand was no longer bonded to the reacting atom, and which DFT didn't calculate. That form was passed over, so the state may be metastable.", "In the search for the surface with 2 H on its Mg atom and 2 F fewer, the learned potential met a form 0.69 eV below its own lowest, in which a ligand broke up or bonded to another atom than a metal's, and which DFT didn't calculate. That potential is unreliable where electrons pass to such a metal: it put a hydride on ZrF₄ 2.2 eV lower with its H moved to an F, which in r²SCAN+rVV10 is 2.7 eV higher.", "The energies of leaving and removal are to the vacancy at the atom's own site. Adding the energy of healing gives them once its neighbours have moved."], "states": {"about": "All of these are r²SCAN+rVV10's, unless a key names another method. An atom's number is its place in the cell, and a bonded neighbour is any atom within about 1.3 times the sum of the covalent radii. A slab's gap and edges are those of the whole thin slab at its k-points, surface states and underside included, so they aren't the material's own. Where a molecule has no bound empty level, its LUMO is a state of its box. The dipole is the whole cell's, and is positive where its positive end is on top. Numbers differ from state to state. Positions are those of the reacting atom, its ligands and their bonded neighbours, or of the atoms around a vacancy, with the vacuum along +z.", "each": [{"state": "the starting surface", "formula": "Mg₄₈F₉₆", "bonded_neighbours_Å": {"Mg47": "F111 1.91, F96 1.96, F128 1.96, F121 1.96, F118 1.96"}, "bonds_that_tie_it_to_the_surface_Å": {"Mg47": [1.91, 1.96, 1.96, 1.96, 1.96]}, "bader_charges_e": {"Mg47": 1.8}, "gap_eV": {"r²SCAN+rVV10": 6.8, "HSE06-D3(BJ)": 8.13}, "band_edges_from_the_vacuum_eV": {"r²SCAN+rVV10": {"highest_filled": -9.19, "lowest_empty": -2.39}, "HSE06-D3(BJ)": {"highest_filled": -10.33, "lowest_empty": -2.2}}, "dipole_e_Å": 0.01, "positions_Å": "Mg47 3.25 3.04 13.72; F96 2.03 4.55 13.90; F111 3.25 3.04 11.81; F118 4.48 1.52 13.90; F121 4.49 4.55 13.90; F128 2.03 1.52 13.91"}, {"state": "the surface with 1 H on its Mg atom and 1 F fewer", "formula": "Mg₄₈HF₉₅", "other_starts_relaxed_by_dft_lie_higher_by_eV": [0.04], "bonded_neighbours_Å": {"Mg47": "F111 1.92, F96 1.96, F118 1.97, F127 1.97, H144 1.92"}, "bonds_that_tie_it_to_the_surface_Å": {"Mg47": [1.92, 1.96, 1.97, 1.97]}, "ligands'_bonds_to_metal_atoms_Å": ["H: H144–Mg36 2.05, H144–Mg47 1.92, H144–Mg48 1.92"], "rise_from_its_starting_place_Å": 0.01, "bader_charges_e": {"Mg47": 1.78, "H144": -0.8}, "gap_eV": {"r²SCAN+rVV10": 6.2, "HSE06-D3(BJ)": 7.09}, "dipole_e_Å": 0.0}, {"state": "the surface with 2 H on its Mg atom and 2 F fewer", "formula": "Mg₄₈H₂F₉₄", "other_starts_relaxed_by_dft_lie_higher_by_eV": [0.01], "bonded_neighbours_Å": {"Mg47": "F110 1.92, F126 1.98, F117 1.98, H144 1.92, H143 1.93"}, "bonds_that_tie_it_to_the_surface_Å": {"Mg47": [1.92, 1.98, 1.98]}, "ligands'_bonds_to_metal_atoms_Å": ["H: H143–Mg36 2.04, H143–Mg47 1.93, H143–Mg48 1.92", "H: H144–Mg22 2.04, H144–Mg47 1.92, H144–Mg48 1.93"], "rise_from_its_starting_place_Å": 0.01, "bader_charges_e": {"Mg47": 1.76, "H143": -0.82, "H144": -0.82, "sum over the ligands": -1.63}, "gap_eV": {"r²SCAN+rVV10": 5.53, "HSE06-D3(BJ)": 6.3}, "band_edges_from_the_vacuum_eV": {"r²SCAN+rVV10": {"highest_filled": -7.86, "lowest_empty": -2.33}, "HSE06-D3(BJ)": {"highest_filled": -8.45, "lowest_empty": -2.14}}, "dipole_e_Å": 0.0, "positions_Å": "Mg22 0.01 4.55 13.92; Mg36 6.51 4.56 13.92; Mg47 3.25 3.07 13.73; Mg48 3.26 6.04 13.73; F110 3.25 3.04 11.81; F117 4.48 1.53 13.89; F126 2.03 1.53 13.90; H143 4.47 4.55 13.91; H144 2.05 4.56 13.92"}, {"state": "H₂", "formula": "H₂", "bonded_neighbours_Å": {"H1": "H2 0.74"}, "bader_charges_e": {"H1": 0.0, "H2": 0.0}}, {"state": "HF", "formula": "HF", "bonded_neighbours_Å": {"H1": "F2 0.92"}, "bader_charges_e": {"H1": 0.72, "F2": -0.72}}, {"state": "the surface without its Mg atom and 2 F", "formula": "Mg₄₇F₉₄", "other_starts_relaxed_by_dft_lie_higher_by_eV": [0.09, 0.3], "bonded_neighbours_Å": {"F109": "Mg31 1.88, Mg29 1.89", "F94": "Mg47 1.87, Mg22 1.88", "F116": "Mg46 1.85, Mg34 1.88", "F125": "Mg20 1.86, Mg46 1.88", "Mg47": "F94 1.87, F131 1.89, F112 1.94, F97 2.03, F121 2.07", "Mg36": "F130 1.87, F131 1.88, F117 1.92, F119 2.04, F118 2.06", "Mg22": "F94 1.88, F127 1.89, F96 1.94, F126 1.98, F95 2.09", "Mg20": "F125 1.86, F133 1.90, F124 1.94, F126 1.99, F93 2.02"}, "gap_eV": {"r²SCAN+rVV10": 6.23, "HSE06-D3(BJ)": 7.53}, "dipole_e_Å": 0.28, "positions_Å": "Mg20 -0.02 1.34 13.72; Mg22 0.05 4.73 13.71; Mg36 6.48 4.38 13.76; Mg47 3.29 5.99 13.79; F94 1.91 4.73 13.98; F109 3.29 3.06 11.81; F116 4.62 1.34 13.96; F125 1.82 1.34 13.99"}, {"state": "MgH₂", "formula": "MgH₂", "bonded_neighbours_Å": {"Mg1": "H2 1.70, H3 1.70"}, "bader_charges_e": {"Mg1": 1.54, "H2": -0.77, "H3": -0.77}, "homo_lumo_gap_eV": {"r²SCAN+rVV10": 5.54, "HSE06-D3(BJ)": 5.81}, "positions_Å": "Mg1 8.00 8.00 8.00; H2 9.28 9.03 8.48; H3 6.73 6.97 7.52"}, {"state": "MgF₂", "formula": "MgF₂", "bonded_neighbours_Å": {"Mg1": "F3 1.74, F2 1.74"}, "bader_charges_e": {"Mg1": 1.78, "F3": -0.89}}, {"state": "the surface without its Mg atom and 2 F, with its other metal atoms free to change sites", "formula": "Mg₄₇F₉₄", "bonded_neighbours_Å": {"Mg22": "F95 1.91, F110 1.92, F120 1.97, F117 1.98, F127 1.99", "F110": "Mg22 1.92, Mg29 1.98, Mg31 1.99", "F117": "Mg46 1.95, Mg22 1.98, Mg34 2.05", "F95": "Mg22 1.91, Mg47 1.91", "F127": "Mg46 1.99, Mg22 1.99, Mg20 2.01", "F120": "Mg22 1.97, Mg47 1.97, Mg36 1.98", "Mg20": "F94 1.87, F133 1.90, F126 1.96, F93 2.01, F127 2.01", "Mg24": "F97 1.87, F128 1.90, F100 1.96, F99 2.01, F98 2.01"}, "gap_eV": {"r²SCAN+rVV10": 6.66, "HSE06-D3(BJ)": 7.96}, "dipole_e_Å": 0.46}, {"state": "SiH₄", "formula": "SiH₄", "bonded_neighbours_Å": {"Si1": "H2 1.48, H4 1.48, H3 1.48, H5 1.48"}, "bader_charges_e": {"Si1": 2.77, "H5": -0.69}}, {"state": "SiH₃F", "formula": "SiH₃F", "bonded_neighbours_Å": {"Si1": "H3 1.48, H2 1.48, H4 1.48, F5 1.60"}, "bader_charges_e": {"Si1": 2.96, "H4": -0.7, "F5": -0.87}}]}, "run_times": ["r²SCAN+rVV10 relaxation in our DFT code, with the learned potential PET-MAD choosing the steps, 9 runs (141 to 144 atoms): 34 to 299 s each on 16 vCPUs (AMD EPYC, Intel Xeon).", "r²SCAN+rVV10 single point in our DFT code, with a search for lower electronic states, 9 runs (141 to 144 atoms): 56 to 127 s each on 16 vCPUs (AMD EPYC, Intel Xeon, Intel Xeon 6975P-C).", "search for low forms with the learned potential PET-MAD and D3(BJ), 7 runs (141 to 144 atoms): 1,287 to 3,923 s each on 16 vCPUs (AMD EPYC, Intel Xeon).", "search for low forms with the learned potential PET-MAD and D3(BJ) (144 atoms): 3,133 s on 32 vCPUs (AMD EPYC).", "rev-vdW-DF2 single point in our DFT code, with a search for lower electronic states, 5 runs (141 to 144 atoms): 37 to 106 s each on 16 vCPUs (AMD EPYC, Intel Xeon).", "RPBE single point in our DFT code, with a search for lower electronic states, 5 runs (141 to 144 atoms): 30 to 144 s each on 16 vCPUs (AMD EPYC, Intel Xeon).", "HSE06-D3(BJ) single point in our DFT code, with a search for lower electronic states (144 atoms): 17 s on one H100.", "ωB97M-V single point in our DFT code, with a search for lower electronic states, 3 runs (141 to 144 atoms): 32 to 34 s each on one H200.", "HSE06-D3(BJ) single point in our DFT code, with a search for lower electronic states, 2 runs (144 atoms): 290 to 324 s each on 16 vCPUs (AMD EPYC).", "ωB97M-V single point in our DFT code, with a search for lower electronic states, 2 runs (144 atoms): 1,373 to 3,620 s each on 16 vCPUs (Intel Xeon).", "search for a molecule's low forms with the learned potential OrbMol-v2, 6 runs (2 to 5 atoms): 12 to 19 s each on 8 vCPUs (AMD EPYC).", "r²SCAN+rVV10 relaxation of a molecule in our DFT code, with the learned potential OrbMol-v2 choosing the steps, 6 runs (2 to 5 atoms): 10 to 37 s each on 16 vCPUs (AMD EPYC).", "r²SCAN+rVV10 single point of a molecule in our DFT code, with a search for lower electronic states, 6 runs (2 to 5 atoms): 31 to 193 s each on 8 vCPUs (AMD EPYC, Intel Xeon).", "rev-vdW-DF2 single point of a molecule in our DFT code, with a search for lower electronic states, 6 runs (2 to 5 atoms): 16 to 43 s each on 8 vCPUs (AMD EPYC, Intel Xeon).", "RPBE single point of a molecule in our DFT code, with a search for lower electronic states, 6 runs (2 to 5 atoms): 8 to 23 s each on 8 vCPUs (AMD EPYC, Intel Xeon).", "HSE06-D3(BJ) single point of a molecule in our DFT code, with a search for lower electronic states, 6 runs (2 to 5 atoms): 19 to 44 s each on 8 vCPUs (AMD EPYC, Intel Xeon).", "ωB97M-V single point of a molecule in our DFT code, with a search for lower electronic states, 6 runs (2 to 5 atoms): 62 to 247 s each on 8 vCPUs (AMD EPYC, Intel Xeon).", "HSE06-D3(BJ) single point in our DFT code, with a search for lower electronic states, 2 runs (141 atoms): 14 to 17 s each on one H200.", "r²SCAN+rVV10 single point of the bulk crystal in our DFT code, with a search for lower electronic states (6 atoms): 4 s on 16 vCPUs (AMD EPYC).", "rev-vdW-DF2 single point of the bulk crystal in our DFT code, with a search for lower electronic states (6 atoms): 4 s on 16 vCPUs (AMD EPYC).", "RPBE single point of the bulk crystal in our DFT code, with a search for lower electronic states (6 atoms): 3 s on 16 vCPUs (AMD EPYC).", "HSE06-D3(BJ) single point of the bulk crystal in our DFT code, with a search for lower electronic states (6 atoms): 53 s on 16 vCPUs (AMD EPYC).", "ωB97M-V single point of the bulk crystal in our DFT code, with a search for lower electronic states (6 atoms): 18 s on one H200."]}